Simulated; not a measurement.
{"formula": "Sr4YIn5", "space_group": "P4/mmm", "property": "relaxed structure and formation energy", "method": {"name": "r²SCAN", "program": "dft", "known_error": "On alloys and other crystals with few anions or none in our tests, it missed measured formation enthalpies by 0.05 eV per atom and volumes by 1.5% on average. Its competing phases and elements may have used any of our builds. Put on one zero, their energies agreed within 0.13 meV per atom in nine of ten, but about one magnetic run in fifty ended in another state."}, "notes": ["A learned potential took the relaxation's first steps, and DFT finished it. No distortion of lower symmetry was looked for, except any that an order of spins or orbitals brings, so the crystal may be unstable against one.", "The hull is built from a list of measured and predicted phases of these elements, in the same method. Most of those were relaxed by a learned potential and then loosely by DFT, which in a few left the potential's cell as it was.", "In our tests the cohesive energies of 22 transition metals missed by 0.4 eV per atom on average, and a compound carries its elements' errors in proportion.", "The states at the Fermi level are averaged over about 0.1 eV.", "A label such as Sr1 counts that element's sites, in the structure's order.", "The formation energy is relative to fcc Sr (ferromagnetic in r²SCAN, unlike the real metal; the moments lower that metal by about 8 meV per Sr atom), hcp Y (ferromagnetic in r²SCAN, unlike the real metal; the moments lower that metal by about 40 meV per Y atom) and tetragonal In.", "Our list of phases has no other structure of this formula, so none was compared."], "structure": {"cell": {"a": 3.973, "c": 20.177}, "sites": [["Sr", "2g", 0, 0, 0.1907], ["Sr", "2g", 0, 0, 0.397], ["Y", "1a", 0, 0, 0], ["In", "1d", 0.5, 0.5, 0.5], ["In", "2h", 0.5, 0.5, 0.0833], ["In", "2h", 0.5, 0.5, 0.2946]], "relaxed_in": "r²SCAN", "before_relaxation": {"source": "a calculated one from the Alexandria database", "space_group": "P4/mmm", "cell": {"a": 3.995, "c": 20.161}, "sites": [["Sr", "2g", 0, 0, 0.1923], ["Sr", "2g", 0, 0, 0.397], ["Y", "1a", 0, 0, 0], ["In", "1d", 0.5, 0.5, 0.5], ["In", "2h", 0.5, 0.5, 0.0849], ["In", "2h", 0.5, 0.5, 0.2954]]}}, "values": {"formation_energy_eV_per_atom": -0.552, "energy_above_hull_meV_per_atom": 24, "cohesive_energy_eV_per_atom": 2.88, "band_gap_eV": 0.0, "states_at_fermi_level_per_eV_per_atom": 0.49, "unenhanced_sommerfeld_coefficient_mJ_per_K2_per_mol_of_atoms": 1.17, "density_g_per_cm3": 5.28, "volume_Å3_per_atom": 31.84, "magnetic_order": "none", "dimensions_of_bonding": 3, "is_polar": false, "nearest_neighbours_Å": {"Y–In": 3.27, "Sr–In": 3.49}, "neighbours": {"Sr1": "8 In (4 at 3.50 and 4 at 3.55 Å), 1 Y at 3.85 Å and 4 Sr at 3.97 Å", "Sr2": "8 In at 3.49 Å and 4 Sr at 3.97 Å", "Y": "8 In at 3.27 Å and 2 Sr at 3.85 Å", "In1": "8 Sr at 3.49 Å", "In2": "4 Y at 3.27 Å, 1 In at 3.36 Å and 4 Sr at 3.55 Å", "In3": "8 Sr (4 at 3.49 and 4 at 3.50 Å)"}, "shortest_distances_of_other_pairs_Å": {"Y–Y": 3.97}, "lowest_mixture_of_other_formulas": [{"formula": "SrIn", "space_group": "Fdd2", "share_of_atoms": 0.8, "formation_energy_eV_per_atom": -0.564, "structure_is_from": "the Materials Project"}, {"formula": "YIn", "space_group": "Cmcm", "share_of_atoms": 0.2, "formation_energy_eV_per_atom": -0.621, "structure_is_by_analogy": true}], "energy_above_that_mixture_meV_per_atom": 24}, "notes_on_the_results": {"notes": ["The YIn in the mixture lies 17 meV per atom below a measured form, which is in space group Pm-3m (COD 1539397).", "The relaxed crystal is itself among the listed phases, one from Alexandria.", "No moments survive from a start with parallel spins."]}, "run_times": {"relaxation_and_ground_state": ["The learned potential PET-MAD, first guess at the structure, which DFT may not use (10 atoms): 14 s on 4 vCPUs (Intel Xeon).", "r²SCAN single point, 4 runs (10 atoms): from 5 s (98 k-points, light settings) to 19 s (324 k-points) on 4 vCPUs (AMD EPYC), summing to 56 s.", "r²SCAN relaxation (10 atoms, 128 k-points, 4 steps): 9 s on 16 vCPUs (AMD EPYC).", "r²SCAN single point with band energies (10 atoms, 144 k-points, bands at 96 k-points): 11 s on 16 vCPUs (AMD EPYC).", "Together these used 10 vCPU-minutes."]}}